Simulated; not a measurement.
{"formula": "LaBr2Cl", "space_group": "P2_1/m", "property": "relaxed structure and formation energy", "method": {"name": "r²SCAN+rVV10", "program": "dft"}, "notes": ["A learned potential took the relaxation's first steps, and DFT finished it. No distortion of lower symmetry was looked for, except any that an order of spins or orbitals brings, so the crystal may be unstable against one.", "The hull is built from a list of measured and predicted phases of these elements, in the same method. Most of those were relaxed by a learned potential and then loosely by DFT, which in a few left the potential's cell as it was.", "A label such as Br1 counts that element's sites, in the structure's order.", "The formation energy is relative to double hcp La, solid Br₂ and Cl₂ molecules.", "Our list of phases has no other structure of this formula, so none was compared.", "The gap of a halide in r²SCAN+rVV10 is typically 25 to 35% too narrow, by our tests."], "values": {"formation_energy_eV_per_atom": -2.493, "energy_above_hull_meV_per_atom": 0, "cohesive_energy_eV_per_atom": 4.62, "band_gap_eV": 3.73, "gap_is_direct": false, "least_direct_gap_eV": 3.74, "density_g_per_cm3": 4.75, "volume_Å3_per_atom": 29.22, "magnetic_order": "none", "dimensions_of_bonding": 3, "is_polar": false, "nearest_neighbours_Å": {"La–Cl": 2.94, "La–Br": 3.1}, "neighbours": {"La": "3 Cl (2 at 2.94 and 1 at 2.96 Å) and 6 Br (4 at 3.10 and 2 at 3.15 Å)", "Br1": "3 La (2 at 3.10 and 1 at 3.15 Å)", "Br2": "3 La (2 at 3.10 and 1 at 3.15 Å)", "Cl": "3 La (2 at 2.94 and 1 at 2.96 Å)"}, "lowest_mixture_of_other_formulas": [{"formula": "LaBr3", "space_group": "P6_3/m", "share_of_atoms": 0.5, "formation_energy_eV_per_atom": -2.301, "structure_is_from": "the Materials Project"}, {"formula": "LaBrCl2", "space_group": "P2_1/m", "share_of_atoms": 0.5, "formation_energy_eV_per_atom": -2.683, "structure_is_from": "OQMD"}], "energy_above_that_mixture_meV_per_atom": -1}, "structure": {"cell": {"a": 7.571, "b": 4.458, "c": 7.746, "beta": 116.61}, "sites": [["La", "2e", 0.1643, 0.25, 0.3326], ["Br", "2e", 0.1259, 0.25, 0.9106], ["Br", "2e", 0.5724, 0.25, 0.7071], ["Cl", "2e", 0.8167, 0.25, 0.4116]], "relaxed_in": "r²SCAN+rVV10", "before_relaxation": {"source": "a calculated one from the Open Quantum Materials Database", "space_group": "P2_1/m", "cell": {"a": 7.742, "b": 4.451, "c": 7.903, "beta": 117.41}, "sites": [["La", "2e", 0.1623, 0.25, 0.3338], ["Br", "2e", 0.1213, 0.25, 0.9109], ["Br", "2e", 0.5775, 0.25, 0.7027], ["Cl", "2e", 0.818, 0.25, 0.4125]]}}, "notes_on_the_results": {"notes": ["Through its 6 Br and 3 Cl, La shares faces with 2 La, and edges with 6 La.", "The relaxed crystal is itself among the listed phases, one from OQMD.", "No moments survive from a start with parallel spins.", "The band gap is indirect, from the zone-boundary point k = (0.5, 0, −0.5) to Γ. The least direct gap lies at Γ. Here k is in the reciprocal axes of the conventional cell."], "on_the_method": {"known_error": "On compounds with a large volume per atom in our tests, it missed measured formation enthalpies by 0.06 eV per atom and volumes by 1.7% on average. Its competing phases and elements may have used any of our builds. Put on one zero, their energies agreed within 0.13 meV per atom in nine of ten, but about one magnetic run in fifty ended in another state."}}, "run_times": {"relaxation_and_ground_state": ["The learned potential PET-MAD, first guess at the structure, which DFT may not use (8 atoms): 10 s on 4 vCPUs (AMD EPYC).", "r²SCAN+rVV10 single point, 2 runs (8 atoms): 7 s (45 k-points, spin-polarised) and 8 s (180 k-points) on 4 vCPUs (AMD EPYC).", "r²SCAN+rVV10 relaxation (8 atoms, 45 k-points, 6 steps): 13 s on 4 vCPUs (Intel Xeon).", "r²SCAN+rVV10 single point with band energies (8 atoms, 45 k-points, bands at 95 k-points): 5 s on 16 vCPUs (AMD EPYC).", "r²SCAN+rVV10 single point with band energies (8 atoms, 45 k-points, bands at 19 k-points): 6 s on 4 vCPUs (AMD EPYC).", "Together these used 4.3 vCPU-minutes."]}}